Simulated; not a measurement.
{"formula": "KCaUBr6", "space_group": "P-31c", "property": "orbital make-up of the electronic states", "method": {"name": "r²SCAN+U (U = 1 eV on uranium), with Löwdin's projections of the states", "program": "dft", "known_error": "We haven't tested it with a U on an f shell, and without a U another choice of orbitals often changes a share by 10 to 60% of itself, and typically moves a centre by 0.1 eV, or by 0.3 for an early metal's d and 0.7 for a metal's p."}, "notes": ["The DFT code projects the states on free atoms' orbitals, made orthogonal by Löwdin's method, and our own script averages over energy, so counts and shares are approximate.", "A shell's centre is the mean energy of the middle 80% of its filled states, over all its element's atoms, and its marks are the means around their 10% and 90% points. Its count includes its share of the bonds, so a formally empty shell has one too.", "Energies are from the valence-band top, and states are counted down to −12 eV, or −17 for K 3p, U 6d and Br 4p. A shell may have gaps between its marks, so its centre is a mean and needn't be a level. Weight in a distant band can pull a mark far out, and the centre too.", "The U lowers the filled states of the shell that it acts on and raises the empty ones, so these figures depend on its size.", "In reality the 5f states of U are much changed by spin–orbit coupling and by correlation, which are left out, so their figures are only a rough guide.", "The shares of the highest filled and the lowest empty state are means over any states that are degenerate with them. Those within 0.3 eV can differ, since a flatter band nearby can outweigh that state.", "The rest of the states lies in shells that aren't named, such as most elements' outer s, or in no orbital, as between the atoms. Most metals' empty p shells aren't projected on, so their neighbours' counts and shares take in part of that weight.", "The empty d shell of Ca is projected on for the shares, and not for the counts.", "The d shells of Ca and U are wide enough to take in part of the neighbours' states, so their weight in the filled states can be too high.", "These states are calculated without spin–orbit coupling, which would split Br 4p.", "The remaining notes are on the crystal's structure and ground state.", "The ground state's moments on uranium are the spins alone, without the orbital moments that spin–orbit coupling brings. The real moments on uranium, and their order, may be quite different, or they may vanish.", "In our tests on UO₂, CeO₂ and CeF₃, the gap in r²SCAN+U was about 1 to 3 eV too narrow (against the measured gaps in Chen and Kaltsoyannis, J. Phys. Chem. C 126, 11426, 2022; Lukens et al., Chemical Science, 2023; and Itoh et al., Journal of Luminescence, 2009).", "With spin–orbit coupling a gap in r²SCAN+U is usually too narrow, so it needn't be nearer the real one than the gap without.", "r²SCAN+U can choose the wrong magnetic order, or give one to a crystal that really has none."], "caution": "The crystal's structure or ground state is in some doubt; see the notes after the results.", "structure": {"cell": {"a": 7.546, "c": 14.012}, "sites": [["K", "2b", 0, 0, 0], ["Ca", "2c", "1/3", "2/3", 0.25], ["U", "2d", "2/3", "1/3", 0.25], ["Br", "12i", 0.003, 0.366, 0.1325]], "relaxed_in": "r²SCAN+U (U = 1 eV on uranium)", "starting_structure": "a calculated one from the Alexandria database"}, "values": {"filled_shells": {"K 3p": {"electrons_per_atom": 6.0, "centre_eV": -14.09, "lower_mark_eV": -14.1, "upper_mark_eV": -14.1}, "U 6d": {"electrons_per_atom": 1.7, "centre_eV": null, "lower_mark_eV": null, "upper_mark_eV": -3.2}, "U 5f": {"electrons_per_atom": 3.2, "centre_eV": -0.08, "lower_mark_eV": -1.7, "upper_mark_eV": 0.0}, "Br 4p": {"electrons_per_atom": 5.5, "centre_eV": -3.31, "lower_mark_eV": -4.2, "upper_mark_eV": -2.6}}, "shares_within_0.3_eV_of_the_valence_band_top_percent": {"U 5f": 95, "Br 4p": 4}, "shares_within_0.3_eV_of_the_conduction_band_bottom_percent": {"U 5f": 76, "U 6d": 12, "Ca 3d": 5, "Br 4p": 4, "the rest": 4}, "shares_of_the_highest_filled_state_percent": {"U 5f": 95, "Br 4p": 5}, "shares_of_the_lowest_empty_state_percent": {"U 5f": 47, "U 6d": 31, "Ca 3d": 12, "Br 4p": 4, "the rest": 6}, "other_spins_edge_below_the_valence_band_top_eV": 2.47, "other_spins_edge_above_the_conduction_band_bottom_eV": 0.53, "top_and_bottom_have_opposite_spins": false}, "ground_state": {"method": "r²SCAN+U", "program": "dft", "energy_above_hull_meV_per_atom": 18, "magnetic_order": "ferromagnetic", "kind_of_order_is_decided_in_this_method": false}, "notes_on_the_results": {"notes": ["Part of U 6d lies far down, among the s bands, which pull its lower mark down to −15.5 eV, and can pull its centre too, which comes out at −5.36 eV, so neither is given as a value.", "The highest energy at which K 3p holds most of the states is −14.06 eV, and the next band begins 9.50 eV above that.", "The remaining notes are on the crystal's structure and ground state.", "The magnetic order is undecided, since the lowest states are too close to rank with confidence. The spins lie 7.5 Å or more apart and hardly couple, so they would be paramagnetic at all but the lowest temperatures.", "The electrons with a U may settle in several states, and this is the lowest that a search found in this cell."]}, "run_times": {"this_property": ["r²SCAN+U single point with density of states, 2 runs (18 atoms, 48 k-points, 324-point k-mesh for the density of states, spin-polarised): 1.8 min each on 16 vCPUs.", "Of these, the runs added for the analysis of the shells (methods run: r²SCAN+U) used 29 vCPU-minutes.", "Of these, the runs added for the analysis of the band edges (methods run: r²SCAN+U) used 28 vCPU-minutes.", "A calculation may also rest on runs that weren't added for it."]}}